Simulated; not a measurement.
{"material": "amorphous SiO₂/largely crystalline HfO₂ with an oxide layer of 75% Tc and 25% B", "family": "dipole layers between amorphous silica and largely crystalline hafnia", "design": {"dopant": "B", "codopant": "Tc", "share": 75}, "added_cations_1e14_per_cm2": {"B": 1.81, "Tc": 5.44}, "method": "Learned potentials made this structure. NEP89 quenched the two films, and PET-MAD relaxed them, and then, with every mass set to 25 u, melted the middle of the stack at 5000 K, held it at 3200 K for 4.5 ps, cooled it to 1400 K in 9 ps and then to 100 K, and relaxed it. r²SCAN at 500 eV (PAW, Γ point, dipole correction) then relaxed it for up to 12 steps, towards 0.12 eV/Å. Atoms tagged 0 stayed where the potentials put them, and those tagged 2 moved as one body. The undoped stacks' and crystalline oxides' values were calculated beforehand in the DFT code, with the same PAW files. A threshold shift is the vacuum step of a blank, which is the same stack with a layer of HfO₂, less this stack's. In trials with Tc alone, no chain of bonds joined the silica to the hafnia in 8 of 11 cells. The shift of such a cell is that of two separate faces with the oxide between them, and not of a bonded gate stack.", "check_against_measurements": "This method missed its check: for six elements, differences between mean shifts were 0.32 V off, where 0.25 was allowed and predicting no change gives 0.44. That supports a large change's direction, and not its size. The other quantities are unchecked. No measured shift was compared for B. No measured shift was compared for Tc.", "limits": "There is no silicon channel, gate metal or fixed charge, and the layer was put at the interface by hand. The potentials have no explicit long-range electrostatics. PET-MAD's energies favour large dipoles more than r²SCAN's do, so it probably exaggerates differences between layers. The slab's free faces can set its gap. The melt's height is fixed by an assumed volume for each oxide, which the added thickness mostly repeats.", "note": "This is one small glass. Its step scatters from glass to glass by 0.6 to 1.2 V, depending on the layer, so only the mean of many is a prediction. A state's shares are as the DFT code divides it among the atoms, and another division would give other shares.", "zero_of_the_shifts": "The blank only adds HfO₂ to HfO₂, which should shift nothing, yet its vacuum step lies 0.26 ± 0.05 V from that of the stack with no layer, for an unknown cause. So the zero of these shifts is unsure by about that much, and those from the blank were mostly more negative than the measured ones.", "left_out_of_the_mean_because": "the gap was under 0.2 eV", "r2SCAN": {"vacuum_step_hafnia_less_silica_eV": -2.791, "slab_gap_eV": 0.023, "highest_filled_state_shares": {"O": 0.95, "Si": 0.05, "Hf": 0.0, "B": 0.0, "Tc": 0.0}, "lowest_empty_state_shares": {"O": 0.46, "Si": 0.0, "Hf": 0.03, "B": 0.0, "Tc": 0.51}, "threshold_shift_V": 1.646, "largest_force_left_eV_per_angstrom": 0.657, "dopants": {"B": {"effective_coordination_number": 3.0, "oxygen_bond_angstrom": 1.37, "share_of_its_oxygens_on_Si": 1.0, "share_of_its_oxygens_on_Hf": 0.0}, "Tc": {"effective_coordination_number": 3.84, "oxygen_bond_angstrom": 1.718, "share_of_its_oxygens_on_Si": 0.04, "share_of_its_oxygens_on_Hf": 0.5}}, "Si_O_Si_bridges": 43, "oxygens_on_one_Si": 10, "O_O_bonds": 0}, "structure_from_the_learned_potentials": {"cell_angstrom": [10.5, 10.5, 31.0], "elements": "O O O O O O O O O Si O O Si Si O Si Si Si O O O O O O O Si O O O O O Si O O O O O O O O O O Si Si Si O Si O O O Si O O O Si Si O O Si Si Si O Si O Si Si O O Si O Si Si O Hf O O Hf Hf Hf O O Hf Hf O O O O Hf O O O O Hf Hf Hf Hf Hf O O O O Hf Hf O O O Hf O Hf O O O Hf Hf O O Hf O O Hf O Hf O O O Hf Hf O O O O O O Hf O O O O O O O O O O B O Tc O O O O O O B Tc O O O O O O O O Tc O Tc Tc O O O O O O Tc O O", "tags": "01101110110101000101001000100111001000011100110111111101000100000100111121112212122111121122111111222112222212221121222222121221111122122212111111111111111111111111111111111111", "positions_angstrom": [[2.528, 2.356, 7.575], [5.12, 0.103, 12.118], [9.659, 0.892, 10.096], [9.384, 2.866, 5.302], [3.058, 1.903, 12.161], [1.26, 3.859, 12.036], [9.67, 0.603, 14.5], [5.701, 1.542, 7.96], [4.511, 1.817, 10.143], [2.314, 8.578, 9.348], [9.777, 0.232, 5.572], [0.29, 5.817, 13.585], [1.121, 2.605, 8.349], [9.716, 1.704, 13.315], [4.651, 5.591, 5.032], [5.046, 5.304, 8.187], [5.757, 1.38, 6.347], [9.921, 9.934, 9.564], [10.267, 6.33, 7.388], [8.298, 1.808, 12.53], [6.161, 8.542, 7.69], [0.676, 4.146, 8.192], [2.596, 7.815, 10.747], [8.3, 8.687, 6.02], [2.06, 7.514, 8.173], [2.782, 2.344, 5.956], [4.283, 8.19, 12.39], [6.246, 7.569, 5.247], [6.214, 5.723, 7.155], [8.988, 8.859, 10.389], [1.054, 9.55, 9.573], [0.64, 4.254, 13.479], [2.756, 3.814, 5.268], [6.211, 10.37, 5.873], [7.101, 2.219, 10.086], [10.495, 1.789, 7.507], [9.468, 9.701, 8.026], [2.093, 6.323, 5.863], [4.251, 1.66, 5.734], [3.752, 9.179, 8.836], [1.467, 2.29, 9.921], [5.832, 8.792, 10.256], [6.706, 8.83, 6.193], [8.045, 3.649, 5.888], [5.566, 9.065, 11.822], [5.793, 2.629, 12.275], [3.29, 5.213, 5.851], [8.018, 6.535, 11.228], [0.509, 1.402, 12.356], [4.815, 6.679, 9.036], [4.612, 1.606, 11.741], [5.506, 4.036, 9.062], [7.069, 8.69, 12.396], [1.85, 3.984, 14.609], [1.117, 7.121, 6.902], [7.322, 2.72, 11.619], [1.428, 1.684, 5.307], [7.371, 4.934, 5.06], [9.78, 4.975, 8.154], [1.582, 2.315, 11.538], [6.162, 5.963, 5.549], [6.855, 2.518, 5.912], [9.676, 9.382, 6.456], [8.59, 4.231, 7.328], [10.389, 1.69, 5.876], [5.129, 8.286, 8.907], [3.717, 4.89, 7.381], [0.492, 8.458, 6.21], [8.413, 8.05, 11.651], [9.176, 5.191, 9.646], [5.717, 2.433, 9.276], [0.449, 7.446, 13.505], [3.585, 9.108, 25.968], [7.197, 9.312, 18.574], [8.486, 6.048, 16.398], [9.008, 2.143, 19.96], [1.836, 2.707, 25.538], [1.837, 7.956, 25.535], [5.102, 2.717, 22.106], [7.088, 6.667, 25.904], [5.365, 6.338, 19.968], [3.585, 5.292, 24.437], [5.336, 7.955, 25.536], [0.294, 6.712, 17.804], [5.622, 6.722, 15.278], [3.207, 2.799, 21.878], [8.605, 9.93, 20.003], [0.09, 0.042, 24.437], [10.338, 7.816, 21.553], [7.512, 7.888, 21.826], [0.084, 3.858, 25.961], [5.335, 9.422, 24.148], [1.729, 1.467, 21.873], [7.252, 1.046, 20.549], [4.208, 9.805, 20.772], [9.09, 9.394, 21.847], [0.074, 9.889, 15.833], [6.839, 0.677, 18.6], [0.087, 6.668, 25.904], [3.587, 1.418, 25.91], [1.837, 4.171, 24.146], [5.715, 6.971, 21.871], [2.115, 8.023, 18.486], [8.838, 9.426, 24.144], [1.838, 1.445, 23.956], [8.839, 6.697, 23.95], [8.836, 2.705, 25.53], [0.087, 9.109, 25.962], [9.062, 3.53, 21.882], [7.083, 3.856, 25.957], [5.333, 1.443, 23.95], [7.087, 1.416, 25.901], [8.924, 6.393, 21.618], [2.267, 6.91, 21.84], [5.336, 6.694, 23.952], [10.368, 5.245, 22.421], [5.334, 2.706, 25.531], [8.836, 4.174, 24.143], [8.842, 1.446, 23.948], [0.086, 5.291, 24.436], [1.839, 6.693, 23.952], [7.086, 0.04, 24.435], [3.31, 0.13, 22.348], [3.586, 3.859, 25.963], [4.51, 4.142, 15.599], [7.085, 5.291, 24.435], [3.586, 0.041, 24.441], [1.838, 0.271, 15.386], [8.223, 7.197, 18.966], [3.014, 6.483, 15.382], [3.94, 8.085, 21.848], [3.531, 4.743, 18.425], [1.839, 9.42, 24.144], [8.838, 7.958, 25.532], [1.943, 6.688, 19.967], [3.586, 6.666, 25.907], [0.086, 1.417, 25.907], [5.334, 4.173, 24.141], [2.626, 9.39, 19.78], [7.087, 9.107, 25.961], [7.211, 2.651, 21.836], [7.38, 10.496, 22.284], [0.266, 3.542, 18.371], [3.658, 5.591, 22.3], [8.371, 5.303, 10.762], [3.822, 10.333, 17.517], [3.384, 4.959, 14.678], [5.863, 8.959, 19.995], [1.966, 7.797, 13.002], [7.02, 5.426, 22.351], [8.871, 8.824, 16.991], [6.19, 4.783, 17.77], [0.994, 9.242, 17.499], [2.959, 7.944, 12.051], [3.179, 0.933, 16.369], [9.975, 3.234, 13.913], [0.281, 8.147, 14.961], [10.02, 1.052, 17.456], [4.406, 1.454, 15.353], [8.824, 4.831, 20.446], [5.244, 1.115, 20.902], [6.152, 8.77, 16.893], [3.954, 5.179, 13.123], [10.409, 1.988, 18.84], [5.378, 3.607, 20.209], [5.088, 4.854, 19.029], [9.161, 7.117, 17.482], [3.84, 7.476, 17.568], [0.28, 2.728, 21.887], [9.68, 7.984, 12.674], [2.545, 2.252, 17.215], [1.235, 1.293, 19.744], [7.935, 4.224, 11.496], [4.815, 7.927, 16.114], [4.104, 8.996, 15.046], [0.154, 0.035, 22.328]]}, "structure_after_r2SCAN": {"cell_angstrom": [10.5, 10.5, 31.0], "elements": "O O O O O O O O O Si O O Si Si O Si Si Si O O O O O O O Si O O O O O Si O O O O O O O O O O Si Si Si O Si O O O Si O O O Si Si O O Si Si Si O Si O Si Si O O Si O Si Si O Hf O O Hf Hf Hf O O Hf Hf O O O O Hf O O O O Hf Hf Hf Hf Hf O O O O Hf Hf O O O Hf O Hf O O O Hf Hf O O Hf O O Hf O Hf O O O Hf Hf O O O O O O Hf O O O O O O O O O O B O Tc O O O O O O B Tc O O O O O O O O Tc O Tc Tc O O O O O O Tc O O", "tags": "01101110110101000101001000100111001000011100110111111101000100000100111121112212122111121122111111222112222212221121222222121221111122122212111111111111111111111111111111111111", "positions_angstrom": [[2.528, 2.356, 7.575], [5.216, 0.151, 12.1], [9.765, 1.01, 9.975], [9.384, 2.866, 5.302], [3.199, 2.025, 12.189], [1.479, 4.036, 11.981], [9.887, 0.848, 14.424], [5.701, 1.542, 7.96], [4.605, 1.84, 10.158], [2.346, 8.598, 9.317], [9.777, 0.232, 5.572], [0.529, 6.01, 13.59], [1.121, 2.605, 8.349], [9.91, 1.975, 13.253], [4.651, 5.591, 5.032], [5.046, 5.304, 8.187], [5.757, 1.38, 6.347], [10.01, 10.012, 9.522], [10.267, 6.33, 7.388], [8.486, 2.062, 12.509], [6.161, 8.542, 7.69], [0.676, 4.146, 8.192], [2.567, 7.861, 10.747], [8.3, 8.687, 6.02], [2.06, 7.514, 8.173], [2.782, 2.344, 5.956], [4.346, 8.264, 12.309], [6.246, 7.569, 5.247], [6.214, 5.723, 7.155], [9.186, 8.998, 10.517], [1.135, 9.645, 9.502], [0.96, 4.467, 13.455], [2.756, 3.814, 5.268], [6.211, 10.37, 5.873], [7.183, 2.28, 10.07], [10.495, 1.789, 7.507], [9.468, 9.701, 8.026], [2.093, 6.323, 5.863], [4.251, 1.66, 5.734], [3.801, 9.173, 8.855], [1.579, 2.366, 9.912], [5.928, 8.798, 10.238], [6.706, 8.83, 6.193], [8.045, 3.649, 5.888], [5.662, 9.117, 11.792], [5.921, 2.67, 12.278], [3.29, 5.213, 5.851], [8.291, 6.653, 11.326], [0.65, 1.586, 12.287], [4.834, 6.673, 9.061], [4.736, 1.662, 11.746], [5.534, 4.046, 9.059], [7.158, 8.769, 12.398], [2.303, 4.294, 14.453], [1.117, 7.121, 6.902], [7.409, 2.844, 11.579], [1.428, 1.684, 5.307], [7.371, 4.934, 5.06], [9.78, 4.975, 8.154], [1.762, 2.473, 11.501], [6.162, 5.963, 5.549], [6.855, 2.518, 5.912], [9.676, 9.382, 6.456], [8.59, 4.231, 7.328], [10.389, 1.69, 5.876], [5.17, 8.273, 8.921], [3.717, 4.89, 7.381], [0.492, 8.458, 6.21], [8.568, 8.181, 11.747], [9.207, 5.24, 9.643], [5.784, 2.455, 9.256], [0.6, 7.637, 13.577], [4.612, 9.778, 25.694], [8.224, 9.589, 18.537], [9.538, 6.658, 16.472], [9.97, 2.697, 19.519], [2.862, 3.377, 25.264], [2.863, 8.626, 25.262], [6.133, 3.285, 21.838], [8.114, 7.337, 25.63], [6.324, 6.674, 19.687], [4.612, 5.962, 24.164], [6.363, 8.625, 25.262], [1.582, 6.928, 17.506], [6.648, 6.806, 15.231], [4.241, 3.392, 21.539], [9.621, 10.523, 19.81], [1.116, 0.712, 24.163], [11.487, 8.41, 21.342], [8.648, 8.423, 21.492], [1.11, 4.528, 25.688], [6.361, 10.092, 23.874], [2.732, 2.095, 21.589], [8.274, 1.591, 20.296], [5.211, 10.318, 20.565], [10.153, 9.943, 21.637], [0.398, 10.275, 15.69], [7.577, 0.891, 18.532], [1.113, 7.338, 25.63], [4.614, 2.088, 25.636], [2.863, 4.841, 23.872], [6.731, 7.556, 21.508], [3.117, 8.589, 18.124], [9.865, 10.096, 23.87], [2.865, 2.115, 23.682], [9.866, 7.367, 23.676], [9.862, 3.375, 25.257], [1.114, 9.779, 25.688], [10.047, 4.167, 21.706], [8.11, 4.526, 25.683], [6.359, 2.113, 23.676], [8.114, 2.086, 25.627], [10.02, 7.001, 21.038], [3.229, 7.448, 21.559], [6.362, 7.364, 23.679], [11.344, 5.881, 22.112], [6.361, 3.376, 25.257], [9.862, 4.844, 23.869], [9.868, 2.116, 23.674], [1.112, 5.961, 24.162], [2.865, 7.363, 23.679], [8.113, 0.71, 24.161], [4.254, 0.718, 22.064], [4.613, 4.529, 25.69], [5.105, 4.199, 15.097], [8.112, 5.961, 24.162], [4.613, 0.711, 24.168], [2.259, 0.472, 14.973], [9.793, 7.856, 18.93], [3.894, 6.659, 14.827], [4.874, 8.647, 21.649], [4.424, 4.987, 18.303], [2.866, 10.09, 23.87], [9.864, 8.628, 25.258], [3.057, 7.369, 19.645], [4.612, 7.336, 25.634], [1.113, 2.087, 25.634], [6.36, 4.843, 23.868], [3.764, 10.039, 19.334], [8.113, 9.777, 25.687], [8.222, 3.235, 21.576], [8.436, 11.088, 22.035], [1.244, 4.051, 17.966], [4.667, 6.163, 22.041], [8.468, 5.418, 10.782], [4.191, 10.12, 16.854], [3.963, 5.073, 14.238], [6.8, 9.17, 20.0], [2.063, 8.063, 13.014], [8.081, 6.044, 22.048], [9.51, 9.427, 16.903], [6.997, 5.166, 17.387], [1.462, 9.402, 17.338], [3.015, 8.076, 12.009], [3.695, 0.966, 15.868], [10.304, 3.441, 13.921], [0.596, 8.303, 15.104], [10.98, 1.529, 17.105], [4.953, 1.413, 14.871], [9.837, 5.267, 20.128], [6.287, 1.59, 20.795], [6.958, 8.876, 17.002], [4.36, 5.136, 12.62], [11.36, 2.519, 18.462], [6.492, 3.912, 19.808], [6.024, 5.204, 18.746], [10.555, 7.731, 17.246], [4.61, 7.535, 17.143], [1.232, 3.304, 21.592], [9.749, 8.205, 12.899], [3.284, 2.282, 16.824], [2.135, 1.886, 19.461], [7.903, 4.378, 11.475], [5.83, 8.068, 15.935], [5.374, 9.101, 14.711], [1.182, 0.655, 22.072]]}, "run_times": ["melt and quench of 2 cells with the learned potential PET-MAD, 64 runs (176 atoms): 3,810 to 7,221 s each on 4 vCPUs (AMD EPYC).", "r²SCAN relaxation, 127 runs (176 atoms): 197 to 989 s each on 16 vCPUs (AMD EPYC, Intel Xeon).", "HSE06 single point, 3 runs (176 atoms): 1,290 to 1,454 s each on 16 vCPUs (AMD EPYC, Intel Xeon)."]}